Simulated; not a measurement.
{"formula": "NiPd4Al", "space_group": "Cmmm", "property": "Bader charges", "method": {"name": "r²SCAN, with Bader's analysis of the density", "program": "our DFT code", "known_error": "In our tests on over 100 crystals, our DFT code's and VASP's mean charges of an element differed by 0.01 e in the median, and by about 0.3 e at most, in perchlorates, where our DFT code's match a calculation with all the electrons."}, "notes": ["A Bader charge is not an oxidation state: in a salt it's usually smaller, and in an alloy it also counts how the atoms share the space.", "Our own script averages the atoms' charges, and gives any maximum of the density on a bond between two like atoms of a non-metal or metalloid to those atoms.", "Electrons between the atoms, as in an electride, count as an atom's unless the density has a maximum there.", "The remaining notes are on the crystal's structure and ground state.", "r²SCAN can give a metal moments that are too large, or that the real one lacks, and can choose the wrong order."], "values": {"mean_charges_e": {"Ni": 0.2, "Pd": -0.55, "Al": 1.99}, "mean_basin_volumes_Å3": {"Ni": 10.8, "Pd": 16.7, "Al": 5.6}}, "structure": {"cell": {"a": 3.989, "b": 10.472, "c": 3.994}, "sites": [["Ni", "2a", 0, 0, 0], ["Pd", "4i", 0, 0.3456, 0], ["Pd", "4j", 0, 0.1541, 0.5], ["Al", "2c", 0.5, 0, 0.5]], "relaxed_in": "r²SCAN", "starting_structure": "a calculated one from the Alexandria database"}, "ground_state": {"method": "r²SCAN", "program": "our DFT code", "energy_above_hull_meV_per_atom": 6, "magnetic_order": "antiferromagnetic"}, "run_times": {"this_property": ["Our DFT code, r²SCAN single point with Bader charges (12 atoms, 560 k-points, spin-polarised): 41 s on 16 vCPUs (AMD EPYC)."]}}